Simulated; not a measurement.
{"formula": "CsCd2F6", "space_group": "P-31m", "property": "optical response and colour of a metal", "method": {"name": "r²SCAN", "program": "dft", "known_error": "In our tests on 21 metals, its reflectance near 633 nm missed the measured one by 4 percentage points in the median, but by 19 to 28 in copper, TiN and AuAl₂, and in an earlier test by 38 in VN."}, "notes": ["The spectrum is that of independent particles, without local fields or spin–orbit coupling. The free electrons' damping isn't calculated, but taken as 0.1 eV. The transitions between bands are smeared by 0.1 eV, and their lifetimes, which would smooth peaks and dips, are left out.", "A reflectance is a flat surface's at normal incidence, and the colour is that of its mirror reflection in daylight. They and ε are means over polarisations. The film is free-standing and has that mean ε, and the sunlight is AM1.5G. The sphere is far smaller than the wavelength, and a value for a range is a mean over photon energy. The dip is the lowest clear local minimum from 390 to 750 nm, and its place is only rough.", "These are the figures of the magnetic order that is given, and can change much with that order. The plasma energy and colour can be far off if the moments are false.", "The lowest plasmon is taken as the first energy at which ε₁ rises through zero with an ε₂ under 2, or under 5 if that zero is sharp. The strongest peak of energy loss can lie far higher.", "The remaining notes are on the crystal's structure and ground state.", "r²SCAN can give a metal moments that are too large, or that the real one lacks, and can choose the wrong order."], "caution": "The crystal's structure or ground state is in some doubt; see the notes after the results.", "values": {"unscreened_plasma_energy_of_free_electrons_eV": 0.31, "least_unscreened_plasma_energy_over_polarisations_eV": 0.09, "polarisation_of_plasmon_and_onset": "across c", "lowest_plasmon_eV": 0.73, "interband_onset_eV": null, "width_of_clear_window_above_plasmon_eV": 0.24, "reflectance_percent": {"450 nm": 0, "550 nm": 27, "633 nm": 33, "650 nm": 35}, "permittivity_at_633_nm": {"ε1": -0.25, "ε2": 2.2}, "dip_in_reflectance": {"wavelength_nm": 600, "reflectance_percent": 21}, "interband_ε2": {"0.5 eV": 3.7, "0.75 eV": 0.08, "1 eV": 1.3, "1.25 eV": 4.5, "1.5 eV": 2.5, "2 eV": 1.8, "3 eV": 0.01, "5 eV": 0.04}, "plasmonic_quality_−ε1/ε2_at_633_nm": 0.11, "colour_CIELAB": {"L*": 50, "a*": 11, "b*": 78, "C*": 79}, "sunlight_absorbed_by_an_opaque_piece_percent": 81, "daylight_through_a_10_nm_film_percent": 92, "width_of_hyperbolic_range_eV": 0.22, "absorption_of_a_small_sphere_in_water_um2_per_um3": {"400 to 700 nm": 9.4, "700 to 1350 nm": 12}, "mean_interband_ε2_from_800_to_2500_nm": 2.3}, "structure": {"cell": {"a": 5.907, "c": 6.308}, "sites": [["Cs", "1a", 0, 0, 0], ["Cd", "2d", "1/3", "2/3", 0.5], ["F", "6k", 0.3908, 0, 0.3108]], "relaxed_in": "r²SCAN", "starting_structure": "a calculated one from the Alexandria database"}, "ground_state": {"method": "r²SCAN", "program": "dft", "energy_above_hull_meV_per_atom": 93, "magnetic_order": "ferromagnetic", "kind_of_order_is_decided_in_this_method": false}, "notes_on_the_results": {"notes": ["The free electrons' plasma energy is 0.31 eV (0.4 across c and 0.1 along c). The plasmon is given for light polarised across c, where the crystal conducts best. With the transitions between bands, the lowest plasmon lies at 0.73 eV, where that polarisation's ε₁ rises through zero and ε₂, with the free electrons' part, is 0.20. By axis, the lowest plasmons are: 0.73 eV across c and 2.31 eV along c.", "Up to 8 eV, the mean ε₂ of the transitions between bands has a local peak of 4.6 at 1.3 eV. For light polarised across c, the ε₂ of the transitions between bands is already over 1 at 0.3 eV, the lowest energy that is looked at, so no onset is given. But it falls under 1 higher up. Counting only energies below 5 eV, it stays there longest from 1.93 eV, and that stretch ends at 12.02 eV. It stays under 1 from the plasmon up to 0.97 eV, which is a clear window of 0.24 eV.", "At 633 nm, by axis, ε is −0.55 + 0.88i across c and 0.34 + 4.9i along c. Depending on the polarisation, it reflects 35% across c and 29% along c, a contrast of 6 points.", "Between 0.5 and 5 eV, a small sphere of it in water absorbs with its most prominent peak at 1.80 eV, where its cross-section for each volume is 35 μm² per μm³ and ε is −1.5 + 2.3i for the polarisation that absorbs most. The sphere's plasmon needs ε₁ near −3.5 and a small ε₂.", "From 0.50 eV to 0.72 eV the crystal is hyperbolic: ε₁ is negative for one polarisation and positive for another, and in both larger in size than ε₂. The loss matters least at 0.68 eV, where ε is −1.4 + 0.60i across c and 3.3 + 0.08i along c. Its lower end is set by the negative ε₁, and just beyond it ε is −5.8 + 5.8i across c. Its upper end is set by the negative ε₁, and just beyond it ε is −0.11 + 0.22i across c.", "The remaining notes are on the crystal's structure and ground state.", "The magnetic order is undecided, since a rougher run with opposed spins, which are slight within the atomic spheres, ended near or below parallel spins and wasn't followed up.", "The crystal's carriers and moments are those of holes in its anions' p bands. A functional without exact exchange spreads such holes too far, and so can a hybrid on the same symmetric structure. A real crystal would probably trap them, on single anions or in bonds between two, and not be a magnetic metal."]}, "run_times": {"this_property": ["r²SCAN single point with independent-particle optics (9 atoms, 648 k-points, 101 bands, k·p interpolation between the k-points, spin-polarised): 48 s on 16 vCPUs (Intel Xeon)."]}}